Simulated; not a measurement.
{"formula": "Y4NiTe3", "space_group": "Cmmm", "property": "electric field gradients and quadrupole couplings", "method": {"name": "r²SCAN+rVV10", "program": "our DFT code", "known_error": "In our tests on 74 crystals, none a known magnet or with a U, 83 quadrupole couplings lay typically 10% from the measured ones, but small ones can be far off, and in four salts with nearly degenerate d orbitals Fe's Mössbauer splittings were mostly 1.6 to 3 times too large."}, "notes": ["The gradients are for atoms at rest. Vzz is the tensor's principal value of largest size. A coupling is the size of eQVzz/h, for the isotope's tabulated quadrupole moment Q (Stone, IAEA, INDC(NDS)-0833, 2021). A site's number counts its element's sites in the structure's order.", "Spin–orbit coupling is left out, which can move the gradients at and beside Te. In our tests it moved some heavy elements' by next to nothing, and Bi's in Bi₂Se₃ by over half.", "The gradient at Ni is less sure than the known error says. In our repeats of gradients over 0.3 × 10²¹ V/m² that passed our other checks, our DFT code's and VASP's sizes differed by over a quarter at 17 of 48 sites of Ni and 12 of 44 of Ir, against 4% of all others.", "The gradients are those of the magnetic state, whose order, uneven filling of the orbitals or slight distortion can give a site a gradient or an asymmetry that the structure's symmetry forbids. Where it makes a site's atoms differ, the largest is given. An NQR line leaves out the hyperfine field of that order, which would split it."], "caution": "Some of these results are doubtful; see the notes after them.", "values": {"sites": {"Y1": {"Vzz_1e21_V_per_m2": -1.56, "asymmetry": 0.58}, "Y2": {"Vzz_1e21_V_per_m2": -1.51, "asymmetry": 0.6}, "Ni": {"Vzz_1e21_V_per_m2": -2.52, "asymmetry": 0.28, "Vzz_axis": "along a", "isotope": "61Ni", "quadrupole_coupling_size_MHz": 9.87, "highest_NQR_line_MHz": 5.0}, "Te1": {"Vzz_1e21_V_per_m2": -7.37, "asymmetry": 0.39}, "Te2": {"Vzz_1e21_V_per_m2": -3.98, "asymmetry": 0.99}}}, "structure": {"cell": {"a": 8.805, "b": 12.128, "c": 4.146}, "sites": [["Y", "4g", 0.2854, 0, 0], ["Y", "4j", 0, 0.2739, 0.5], ["Ni", "2c", 0.5, 0, 0.5], ["Te", "2d", 0, 0, 0.5], ["Te", "4e", 0.25, 0.25, 0]], "relaxed_in": "r²SCAN+rVV10", "starting_structure": "a calculated one from the Alexandria database"}, "ground_state": {"method": "r²SCAN+rVV10", "program": "our DFT code", "energy_above_hull_meV_per_atom": 69, "magnetic_order": "antiferromagnetic"}, "notes_on_the_results": {"notes": ["By Löwdin's projections, Ni's d orbitals hold 8.85 electrons, and dxy + dx²−y² − (dxz + dyz)/2 − dz² is −0.06, with z along the axis of Vzz. These counts move charge from anions to cations, so they compare only between sites with like neighbours, and to about 0.03 electron. A positive imbalance makes Vzz more positive, but uneven p orbitals, which aren't counted, often outweigh it.", "At Y1, Y2, Te1 and Te2, a coarser mesh of k-points may change the gradient by up to a quarter, or by 0.04 × 10²¹ V/m² where it is small.", "Where the asymmetry is near 1, Vzz's sign and axis say little.", "The remaining notes are on the crystal's structure and ground state.", "Only some starts reach its moments, and DFT often gives such a metal moments that the real one lacks, so this one's may not be real."]}, "run_times": {"this_property": ["Our DFT code, r²SCAN+rVV10 single point with electric field gradients, 2 runs (16 atoms, spin-polarised): 85 s (192 k-points) and 1.9 min (480 k-points) on 16 vCPUs (AMD EPYC).", "Our DFT code, r²SCAN+rVV10 single point (16 atoms, 192 k-points, spin-polarised): 1.7 min on 16 vCPUs (AMD EPYC).", "Together these used 80 vCPU-minutes."]}}